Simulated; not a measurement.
{"formula": "AgCrZrS4", "space_group": "Imma", "property": "lattice thermal conductivity", "of": {"temperature_K": 300}, "method": {"name": "the phonons' Boltzmann equation with three-phonon, four-phonon and isotope scattering but none by spins, and wave-like tunnelling between branches, on forces from r²SCAN", "program": "The DFT code, phono3py 4.13 and FourPhonon 1.3, with our own scripts for the force constants", "known_error": "In our test of r²SCAN near 300 K on 44 crystals that are bonded in three dimensions, it lay typically 13% above single crystals' measured values and 50% above polycrystals', and one in ten was off by a factor of 2. None of those was a metal or a magnet, or held hydrogen."}, "notes": ["The crystal is taken as perfectly ordered, and any mixing of its elements on one kind of site, as in a solid solution, would usually lower the conductivity, and greatly if their masses differ widely.", "The conductivity is a mean over directions, for the perfect lattice as it is at 0 K, whether or not that survives to this temperature.", "The force constants were fitted to the forces in 50 randomly displaced supercells, with Born charges found by perturbation theory with PBEsol+U, on the crystal as relaxed in that, with a U of 2.8 eV on Cr.", "The forces are those of the antiferromagnetic state that was calculated, at 0 K. Heat that the spins carry is left out, and so is their scattering of phonons. That scattering would lower the lattice's part, above all where the spins are disordered. In our test at 300 K, MnF₂, MnO and MnTe, and NiO and Fe₂O₃ with a U, came out at 0.7 to 1.4 times their measured conductivities, but Cr₂O₃ at 3.4 times.", "The strongest bonds set the cubic forces' share, which says little of a loosely held atom.", "The carriers' medians are weighted by the heat that each mode carries, and that of the free path needn't be the product of the other two. These medians follow whichever modes still carry the heat, so more scattering can raise them.", "Branches are counted from the lowest at each wavevector.", "The phonons' mesh has 630 wavevectors, and a listed mode's share of the heat is that of all its equivalent wavevectors together. The modes nearest Γ also stand for the longer waves that the mesh misses, so their shares, and those of the lowest frequencies, depend on the mesh.", "Tunnelling between branches is in the conductivity, and is left out of the shares of the heat and of the medians.", "An element's sites are numbered in the order in which the structure lists them.", "The heat capacity and the diffusivity too are the vibrations' alone.", "Wavevectors q are in the reciprocal axes of the conventional cell.", "The remaining notes are on the crystal's structure and ground state.", "r²SCAN can choose the wrong magnetic order, or give one to a crystal that really has none."], "caution": "The crystal's structure or ground state is in some doubt; see the notes after the results.", "values": {"conductivity_W_per_m_K": 2.3, "conductivity_by_axis_W_per_m_K": {"a": 2.5, "b": 2.6, "c": 1.6}, "isotopically_pure_conductivity_W_per_m_K": 2.3, "conductivity_in_100_nm_grains_W_per_m_K": 1.6, "conductivity_by_axis_within_one_100_nm_grain_W_per_m_K": {"a": 1.8, "b": 2.0, "c": 1.0}, "frequency_below_which_heat_is_carried_in_100_nm_grains_cm-1": {"50%": 49, "90%": 187}, "percent_of_heat_by_the_lowest_three_branches_in_100_nm_grains": 53, "lattice_thermal_diffusivity_mm2_per_s": 1.2, "isochoric_heat_capacity_MJ_per_m3_K": 1.82, "heat_carriers": {"median_free_path_nm": 21, "median_speed_km_per_s": 2.3, "median_lifetime_ps": 11, "percent_of_heat_capacity_that_carries_half_the_heat": 0.82}, "frequency_below_which_heat_is_carried_cm-1": {"50%": 39, "90%": 146}, "percent_of_heat_by_frequency_cm-1": {"0 to 25": 23, "25 to 50": 41, "50 to 75": 5, "75 to 100": 8, "100 to 125": 7, "125 to 150": 6, "150 to 175": 2, "175 to 200": 2, "200 to 225": 2, "over 225": 4}, "percent_of_heat_by_branch": {"1": 22, "2": 27, "3": 17, "4": 1, "5": 2, "6": 1, "7 to 42": 31}, "modes_that_carry_the_most_heat": [{"branch": 3, "at": "q = (1/9, 0, 0)", "equivalent_wavevectors": 2, "frequency_cm-1": 25, "speed_km_per_s": 4.8, "lifetime_ps": 44, "percent_of_heat": 3.2}, {"branch": 2, "at": "q = (0, 0, 1/5)", "equivalent_wavevectors": 2, "frequency_cm-1": 17, "speed_km_per_s": 2.5, "lifetime_ps": 100, "percent_of_heat": 3.1}, {"branch": 2, "at": "q = (1/9, 0, 0)", "equivalent_wavevectors": 2, "frequency_cm-1": 14, "speed_km_per_s": 2.7, "lifetime_ps": 130, "percent_of_heat": 3.0}, {"branch": 3, "at": "q = (1/9, 1/7, 0)", "equivalent_wavevectors": 4, "frequency_cm-1": 40, "speed_km_per_s": 4.8, "lifetime_ps": 18, "percent_of_heat": 2.8}, {"branch": 3, "at": "q = (0, 1/7, 0)", "equivalent_wavevectors": 2, "frequency_cm-1": 35, "speed_km_per_s": 5.2, "lifetime_ps": 23, "percent_of_heat": 2.8}, {"branch": 3, "at": "q = (0, 0, 1/5)", "equivalent_wavevectors": 2, "frequency_cm-1": 30, "speed_km_per_s": 4.5, "lifetime_ps": 28, "percent_of_heat": 2.6}, {"branch": 2, "at": "q = (1/9, 1/7, 0)", "equivalent_wavevectors": 4, "frequency_cm-1": 22, "speed_km_per_s": 2.6, "lifetime_ps": 48, "percent_of_heat": 2.4}, {"branch": 2, "at": "q = (0, 1/7, 0)", "equivalent_wavevectors": 2, "frequency_cm-1": 16, "speed_km_per_s": 2.5, "lifetime_ps": 73, "percent_of_heat": 2.0}], "heat_capacity_weighted_anharmonic_linewidth_percent_of_frequency": 3.2, "cubic_forces_at_classical_thermal_displacements_percent_of_harmonic": 20, "four_phonon_percent_of_heat_carrying_phonons_scattering": 11, "tunnelling_percent_of_conductivity": 9}, "structure": {"cell": {"a": 7.366, "b": 7.526, "c": 10.395}, "sites": [["Ag", "4e", 0, 0.25, 0.6388], ["Cr", "4c", 0.25, 0.25, 0.25], ["Zr", "4a", 0, 0, 0], ["S", "8h", 0, 0.0364, 0.2455], ["S", "8i", 0.2371, 0.25, 0.0138]], "relaxed_in": "r²SCAN", "starting_structure": "a calculated one from the Materials Project"}, "ground_state": {"method": "r²SCAN", "program": "dft", "energy_above_hull_meV_per_atom": 6, "magnetic_order": "antiferromagnetic"}, "notes_on_the_results": {"notes": ["The conductivity would be 13% higher without four-phonon scattering, and 1% lower in the relaxation-time approximation.", "Our own correction for the longest sound waves, which phono3py's mesh samples poorly, gives 13% of the conductivity.", "The grains' walls are taken to scatter every phonon. The conductivity in grains includes 0.21 W/(m K) of tunnelling, which was calculated again with the walls' scattering added to the modes' widths. The values by axis within one grain include tunnelling.", "Tunnelling isn't calculated again for the mean values without four-phonon scattering and with one isotope of each element, but is held at 0.20 W/(m K).", "By the fitted force constants, the lowest optical mode at Γ is 51 cm⁻¹, moving the atoms mostly along a, with 87% of its kinetic energy on Zr and 13% on S (13% on S2); and the lowest mode of the waves that double the cell, at the zone-boundary point q = (0, 0, 1), is 21 cm⁻¹, moving the atoms mostly along b, with 67% of its kinetic energy on Zr and 26% on S (21% on S2). Under 40 cm⁻¹ the fit can be off by tens of cm⁻¹, and can hide a weak instability. A mode can be low because its atoms are heavy, so these shares needn't show which atom is held most loosely.", "A separate calculation of its harmonic spectrum, by frozen waves, found no imaginary mode at its own wavevectors.", "The remaining notes are on the crystal's structure and ground state.", "Learned potentials relaxed some other structures of this formula and put them higher, and DFT didn't calculate them, so one may still be lower.", "Without a U, the gap in r²SCAN of a compound with moments on an open d shell can be several times too narrow."]}, "run_times": {"this_property": ["Drawing of randomly displaced supercells: 3 s on 4 vCPUs (AMD EPYC).", "r²SCAN single point, 54 runs (spin-polarised): from 28 s (84 atoms, 4 k-points) to 2.5 min (140 atoms, 2×2×2 k-mesh) on 16 vCPUs, summing to 59 min.", "PBEsol+U single point (28 atoms, 3×3×3 k-mesh, spin-polarised): 22 s on 4 vCPUs (AMD EPYC).", "PBEsol+U single point, 2 runs (28 atoms, spin-polarised): 15 s (72 k-points) and 25 s (96 k-points) on 16 vCPUs (AMD EPYC).", "PBEsol+U relaxation (28 atoms, 36 k-points, spin-polarised, 6 steps): 23 s on 16 vCPUs (AMD EPYC).", "PBEsol+U single point with band energies, 2 runs (28 atoms, 72 k-points, spin-polarised): 20 s (bands at 4 k-points) and 51 s (bands at 72 k-points) on 16 vCPUs (AMD EPYC).", "PBEsol+U DFPT permittivity and Born charges with their ground state (28 atoms, 72 k-points, 245-point k-mesh for the density and further k-points of its own for the field's response, spin-polarised): 9.4 min on 32 vCPUs (Intel Xeon).", "phono3py and FourPhonon, phonon Boltzmann transport with three-phonon scattering and randomly sampled four-phonon processes, after a fit of force constants to given forces (14 atoms, 630 three-phonon q-points): 4.7 min on 16 vCPUs (AMD EPYC).", "Together these used 23 vCPU-hours."]}}